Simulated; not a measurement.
{"formula": "SbO2F", "space_group": "C2/c", "property": "effective masses", "method": {"name": "r²SCAN without spin–orbit coupling or phonons, as the bare bands' conductivity masses, averaged over each edge's carriers at 300 K", "program": "The DFT code and BoltzTraP2 26.3.1", "known_error": "We have no test on bands as narrow as its holes', whose masses depend strongly on the functional, and whose real carriers often hop as small polarons, while in our tests the electrons' masses of 12 semiconductors were 8% off HSE06's."}, "notes": ["A carrier's mass is the harmonic mean over directions.", "The distance to the next band is the least at one k-point, among the states within 0.1 eV of the edge.", "Coordinates of k are in the reciprocal axes of the conventional cell.", "The remaining notes are on the crystal's structure and ground state.", "The gap in r²SCAN is typically 20 to 30% too narrow, by our tests."], "caution": "The crystal's structure or ground state is in some doubt; see the notes after the results.", "structure": {"cell": {"a": 9.114, "b": 4.899, "c": 5.252, "beta": 120.86}, "sites": [["Sb", "4c", 0.25, 0.25, 0], ["O", "8f", 0.1867, 0.0707, 0.2545], ["F", "4e", 0, 0.6145, 0.25]], "relaxed_in": "r²SCAN", "starting_structure": "a calculated one from the Materials Project"}, "values": {"electron_mass_mₑ": 0.53, "electron_masses_by_direction_mₑ": {"at 9° from c": 0.42, "at 9° from the normal to the bc plane": 0.61, "along b": 0.62}, "electron_density_of_states_mass_mₑ": 0.53, "effective_density_of_conduction_states_at_300_K_per_cm3": 9.7e+18, "conduction_bottom_at": "Γ", "distance_to_the_next_conduction_band_eV": 4.15, "hole_mass_mₑ": 7.7, "hole_masses_by_direction_mₑ": {"along b": 6.1, "at 3° from c": 8.2, "at 3° from the normal to the bc plane": 9.5}, "hole_density_of_states_mass_mₑ": 15, "effective_density_of_valence_states_at_300_K_per_cm3": 1.5e+21, "valence_top_at": "zone-boundary point k = (0.5, 0.5, −0.5)", "distance_to_the_next_valence_band_eV": 0.0}, "ground_state": {"method": "r²SCAN", "program": "dft", "energy_above_hull_meV_per_atom": 40, "magnetic_order": "none"}, "notes_on_the_results": {"notes": ["The remaining notes are on the crystal's structure and ground state.", "The crystal lies 40 meV per atom above another structure of this formula, one from our own calculations in space group P2_1/c, whose strongest bonds, judged by their lengths, form layers."]}, "run_times": {"this_property": ["r²SCAN single point with band energies, 3 runs (8 atoms, 120 k-points): from 6 s (bands at 1 k-point) to 13 s (bands at 183 k-points) on 4 vCPUs (AMD EPYC), summing to 30 s.", "r²SCAN single point with band energies, 3 runs (8 atoms, 120 k-points): from 6 s to 10 s (both of those: bands at 320 k-points) on 16 vCPUs (AMD EPYC), summing to 26 s.", "BoltzTraP2, band interpolation and Boltzmann transport (8 atoms, 4 bands, 599 irreducible k-points): 18 s on 4 vCPUs (AMD EPYC).", "Together these used 10 vCPU-minutes."]}}